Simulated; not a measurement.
{"film": "amorphous In–Zn oxide (In:Zn = 1:3)", "defect": "one added H", "method": "Plane-wave PAW DFT in VASP 6.6.1, with the potentials In_d, Ga_d_GW, Zn, O and H, at 450 eV, in a periodic amorphous cell of about 72 metal atoms, made self-consistent at the one k-point (¼, ¼, ¼). Each run begins with a rough one in PBEsol, which in a charged cell gives a BRMIX warning, as it starts from neutral atoms. Every run is a single point at a structure that r²SCAN relaxed in our DFT code, in a cell that a learned potential had quenched. A defect's structure is a minimum from a search about one site. It needn't be the lowest there, nor its charge the stable one. The cell has one defect for about 100 O, and a uniform background cancels any charge. Its O are matched to the perfect film's by the least movement, which also names any vacant site, and a distance from the defect is from the nearest of that site and its H. r²SCAN and LAK are meta-GGAs, and HSE06 is a screened hybrid. A quadrupole coupling, as NMR sees it, is C_Q = eQV_zz/h, where V_zz is the largest principal value in size of the electric field gradient at the nucleus, with the atoms at rest and no spin. η is that tensor's asymmetry, from 0 to 1, and near 1 the sign of C_Q means little. Q is 2.85783 for ²H, −25.58 for ¹⁷O, 772 for ¹¹⁵In, 107 for ⁷¹Ga and 122 for ⁶⁷Zn, in mb (Pyykkö, Mol. Phys. 116, 1328, 2018), the last good to 8%. The cores are frozen, so their polarisation is left out. The atoms described are any H, any hydroxyl's O, the nearest metal to any H on metal and, where electrons are trapped, the nearby metal or pair of metals whose spheres gain most s electrons in r²SCAN. Beside an H, those must also match the metals that hold the electrons in our DFT code. If that leaves no O or no metal, the most changed one is added, which is that within 4 Å whose 1s level the defect moves most, up or down. In, Ga and Zn count as bonded to O within 2.65, 2.35 and 2.5 Å, and to H within 2.45, 2.2 and 2.25, and H to O within 1.3.", "film's_making": "The film is modelled by 7 cubic, periodic and stoichiometric cells of 153 atoms, with no surface and no hydrogen of their own. A learned potential cooled each from a melt, at 30 K/ps from 1,900 to 700 K, at no pressure. Most compositions were cooled more slowly, but those like this one then tend to crystallise. 3 more of this film's cells were dropped for beginning to crystallise. r²SCAN relaxed the cells to zero pressure, though a cube keeps a shear stress of about 1 GPa, and aged them: it put a vacancy (neutral, and +2) or a proton at each O, or a hydride beside each metal atom, relaxed, undid that and relaxed again, and kept any form that was over 0.04 eV lower with no O–O or metal–metal bond. A wider search can still find lower ones. A sputtered or ALD film isn't made so, and its structure may differ.", "known_errors": "Against PySCF's r²SCAN with all electrons in 11 small molecules, the gradients at In, Ga and Zn were on average 10 to 12% too small with the usual potentials, and 2 to 4% with semicore ones, which free the next s and p shells. With either they were about 4% too small at O, and 3% too large at H. In four cells of amorphous InGaZnO₄, semicore potentials raised In's by 10%, Ga's by 9% and Zn's by 4%. No value here is corrected for that. In five defects' cells with the usual potentials, a cutoff of 600 eV or four k-points moved an element's in r²SCAN by under 1% on average. No larger cell was tried, and no second code has repeated a film.", "lab_check": "Against seven measured couplings of Zn, Ga and O in crystalline oxides and hydroxides, r²SCAN's median miss was 20%, which misses our bar of 15%, LAK's 20% and HSE06's 18%. r²SCAN's were 20 to 26% too small at three Ga, 43% at the one Zn, and up to 17% too large at three O. With semicore potentials, which we tried afterwards, its median miss was 18%. We found none at In or H, or in a film.", "series": "Quadrupole couplings: added H atoms in amorphous In–Zn oxide (In:Zn = 1:3)", "cell": {"name": "cell 3, site 128", "atoms_with_no_defect": "In18 Zn54 O81", "side_Å": 12.39, "film's_density_g/cm³": 6.03}, "charge": "+1", "hydrogen_is": "a hydroxyl", "atoms_within_4_Å_of_the_defect_or_described_below,_by_their_numbers_in_this_cell,_xyz_in_Å": "H 153: 0.00 0.00 0.00; O 129: 0.72 0.63 -0.13; O 125: -1.65 0.13 -1.49; Zn 56: -0.01 1.06 -2.04; Zn 66: 2.26 -0.68 -0.49; Zn 61: 0.59 1.81 1.64; O 150: 1.08 -2.19 -0.84; Zn 65: -1.24 -0.30 2.29; O 109: -1.47 1.59 1.54; Zn 26: -1.98 1.74 -0.33; Zn 44: 0.20 -2.65 0.87; O 128: -1.58 -1.92 1.27; O 98: 0.60 0.12 2.80; In 5: -2.61 -1.44 -0.62; O 108: -0.85 2.84 -1.69; Zn 71: -0.09 -2.63 -2.37; O 115: 3.17 -1.07 1.19; O 84: 3.12 0.76 -1.53; O 74: 1.40 3.31 0.30; Zn 45: 2.08 -1.11 2.91; O 86: 0.93 0.86 -3.66; O 81: -1.69 -3.24 -1.34; Zn 55: 2.66 2.69 -0.98", "about_this_form": ["A wider search in r²SCAN has since found a lower form at this site and charge."], "nuclei": [{"nucleus": "²H of atom 153", "is": "a hydroxyl's H", "neighbours_(and_how_many_O_each_metal_has)": "nearest O at 0.968 and 2.22 Å; its O has Zn at 2.05 Å (4 O), Zn at 2.09 Å (4 O), Zn at 2.13 Å (5 O)", "C_Q_MHz": {"r²SCAN": 0.295, "LAK": 0.296, "HSE06": 0.298}, "η": {"r²SCAN": 0.01, "LAK": 0.01, "HSE06": 0.01}}, {"nucleus": "¹⁷O of atom 129", "is": "a hydroxyl's O", "neighbours_(and_how_many_O_each_metal_has)": "Zn at 2.05 Å (4 O), Zn at 2.09 Å (4 O), Zn at 2.13 Å (5 O); H at 0.968 Å", "from_the_defect_Å": 0.97, "in_the_perfect_film": "Zn at 1.97 Å (4 O), Zn at 1.99 Å (4 O), Zn at 2.01 Å (5 O), Zn at 2.02 Å (4 O)", "moved_from_there_Å": 0.56, "in_the_perfect_film_in_r²SCAN": {"C_Q_MHz": -2.21, "η": 0.41}, "C_Q_MHz": {"r²SCAN": -6.16, "LAK": -6.59, "HSE06": -6.2}, "η": {"r²SCAN": 0.34, "LAK": 0.31, "HSE06": 0.33}}, {"nucleus": "⁶⁷Zn of atom 55", "is": "the most changed metal within 4 Å", "neighbours": "O at 1.91, 1.94 and 2.05 Å; nearest metal Zn at 2.74 Å", "from_the_defect_Å": 3.91, "in_the_perfect_film": "O at 2.01, 2.02, 2.02 and 2.18 Å; nearest metal Zn at 2.78 Å", "moved_from_there_Å": 0.43, "in_the_perfect_film_in_r²SCAN": {"C_Q_MHz": 49.0, "η": 0.22}, "C_Q_MHz": {"r²SCAN": 39.4, "LAK": 40.3, "HSE06": 40.2}, "η": {"r²SCAN": 0.7, "LAK": 0.69, "HSE06": 0.74}}], "other_atoms_within_4_Å": {"columns": "the atom (and its neighbours), its distance from the defect in Å, C_Q in MHz in the perfect film in r²SCAN, the same here in r²SCAN, LAK and HSE06, and η here in r²SCAN", "rows": ["O 125 (InZn3) 2.22 -3.49 -3.51 -3.28 -3.76 0.97", "Zn 56 (4 O) 2.29 17.5 -23.5 -23.8 -24.4 0.49", "Zn 66 (4 O) 2.41 13.9 21.9 22.6 22.7 0.36", "Zn 61 (5 O) 2.51 12.4 16.0 16.5 16.1 0.23", "O 150 (Zn4) 2.58 2.59 2.67 2.51 2.72 0.18", "Zn 65 (4 O) 2.62 16.1 17.2 17.6 17.5 0.48", "O 109 (InZn3) 2.66 -1.67 -1.38 -1.25 -1.53 0.31", "Zn 26 (4 O) 2.66 18.7 20.4 20.8 20.8 0.30", "Zn 44 (4 O) 2.79 16.6 14.7 15.1 15.1 0.31", "O 128 (InZn3) 2.80 -1.07 0.94 -0.95 0.97 0.99", "O 98 (Zn4) 2.87 1.54 1.46 1.42 1.49 0.79", "In 5 (5 O) 3.04 112 104 105 109 0.60", "O 108 (InZn3) 3.42 2.32 2.09 1.95 2.19 0.38", "Zn 71 (4 O) 3.54 18.6 18.6 18.9 19.0 0.93", "O 115 (Zn4) 3.55 1.96 2.18 2.07 2.23 0.49", "O 84 (Zn4) 3.56 2.71 -2.26 -2.28 -2.27 0.76", "O 74 (InZn3) 3.60 2.65 2.63 2.52 2.71 0.67", "Zn 45 (4 O) 3.74 15.4 15.7 16.1 16.0 0.40", "O 86 (In2Zn2) 3.88 2.48 2.40 2.30 2.49 0.96", "O 81 (In2Zn2) 3.89 2.49 2.47 2.39 2.58 0.67"]}, "run_times": ["r²SCAN ground state, with core levels and field gradients, in VASP, 2 runs (153 to 154 atoms): 263 to 362 s each on 16 vCPUs (AMD EPYC).", "LAK ground state, with core levels and field gradients, in VASP (154 atoms): 536 s on 16 vCPUs (Intel Xeon).", "HSE06 ground state, with core levels and field gradients, in VASP (154 atoms): 2,693 s on 16 vCPUs (AMD EPYC)."]}